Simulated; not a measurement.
{"formula": "Li2MgSi", "space_group": "P-43m", "property": "point defect", "of": {"defect": "Tb on Li's site", "site": ["Li", "4e", 0.227, 0.227, 0.227]}, "method": {"name": "HSE06 supercell at one k-point, with the atoms held where r²SCAN left them after a search in PBEsol, and corrected for its size, with the 4f electrons of Tb held in the core, as many as Tb³⁺ has", "program": "VASP 6.6.1, with our DFT code for the band gap and the permittivities, and pydefect 0.10.1 for the correction", "known_error": "This sort of defect wasn't checked systematically, but donors' levels deeper than 0.1 eV were 0.3 eV from measured ones on average, and anion vacancies' 0.5 eV; any level at which the 4f shell of Tb gains or loses an electron is missing, and so is any charge that needs one."}, "notes": ["Only the nearest neighbours are listed, so longer bonds may be left out.", "A shallow level's depth isn't the hybrid's own, since the model takes its mass and permittivity from the study in r²SCAN.", "The remaining notes are on the crystal's structure and ground state.", "A real form can lie above another if it is made at high pressure or temperature. DFT can also misrank two forms, as r²SCAN puts rutile above anatase, and hcp Co above bcc."], "caution": "Some of these results are doubtful; see the notes after them.", "structure": {"cell": {"a": 6.348}, "sites": [["Li", "1a", 0, 0, 0], ["Li", "3d", 0.5, 0, 0], ["Li", "4e", 0.227, 0.227, 0.227], ["Mg", "1b", 0.5, 0.5, 0.5], ["Mg", "3c", 0, 0.5, 0.5], ["Si", "4e", 0.7526, 0.7526, 0.7526]], "relaxed_in": "r²SCAN", "starting_structure": "a calculated one from the Materials Project"}, "values": {"host_band_gap_eV": 0.49, "stable_charges": [2, 1, 0], "further_charges_may_be_stable": true, "transition_levels": [{"charges": "+2/+1", "above_valence_band_eV": 0.42, "below_conduction_band_eV": 0.07, "kind": "shallow donor"}, {"charges": "+1/0", "above_valence_band_eV": 0.48, "below_conduction_band_eV": 0.02, "kind": "shallow donor"}]}, "ground_state": {"method": "r²SCAN", "program": "our DFT code", "energy_above_hull_meV_per_atom": 7, "magnetic_order": "none"}, "notes_on_the_results": {"notes": ["Charges from +2 to 0 were calculated, in a supercell of 64 atoms whose images lie 11.0 Å apart. There, at one mean-value k-point, away from Γ, VASP relaxed 13 defect structures with PBEsol, and then, with r²SCAN, the best at each charge that the defect held. A relaxation stops, often at its first step in the second functional, once it is predicted to gain under 4 meV more in the first or 8 meV in the second, and that gain is counted. One that runs out of steps may have up to 50 meV left. The size correction (after Kumagai and Oba) uses a static permittivity of 25, from our DFT code's perturbation theory with r²SCAN. That functional gives this crystal a direct gap of only 0.46 eV, so the permittivity is a rough one, from a coarse k-mesh that avoids the points of high symmetry. Of three sites it is on the one that is lowest at a charge of +2, by 0.00 and 0.43 eV in PBEsol. Its other charges were started only there, and on another site its levels may differ.", "VASP then ran HSE06 on four of the defect's structures and on the perfect cell, with the atoms held. Those are the states that were stable in r²SCAN or might become so, and the hybrid hasn't tested any other charge. The valence-band top is the perfect cell's highest level, moved by r²SCAN's step from its k-point to the true top, and the gap of 0.5 eV is HSE06's by our DFT code.", "As the Fermi level rises through the gap, the defect's charge goes from +2 to +1, then 0. (+2/+1) is shallow: no deeper state of its electron was found, and a hydrogen-like model with a calculated band mass of 0.82 free-electron masses binds it by roughly 0.071 eV. (+1/0) is shallow: no deeper state of its electron was found, and a hydrogen-like model with a calculated band mass of 0.82 free-electron masses binds it by roughly 0.018 eV. No negative state was found to be stable in the gap.", "Counting from the valence-band top, the study from r²SCAN's energies, in the same gap, has (+2/+1) at 0.41 eV; (+1/0) not settled.", "At a charge of +2, it has 4 Li at 2.74 to 2.86 Å, 6 Si at 2.95 to 3.29 Å and 4 Mg at 3.00 to 3.11 Å, where Li had 4 Li at 2.50 to 2.68 Å, 4 Mg at 2.84 to 3.00 Å and 6 Si at 3.02 to 3.34 Å.", "The 4f electrons of Tb are held in the core, so any band edge, level or trapping that they would bring is left out. No run was made at a negative charge, since the search stops where PBEsol shows no level of the defect's own for more electrons, so such a state isn't ruled out.", "The remaining notes are on the crystal's structure and ground state.", "The crystal lies 7 meV per atom above another structure of this formula, one from our own calculations in space group P6_3mc.", "In r²SCAN, a gap as narrow as this crystal's is often half the real one, or less."]}, "run_times": {"this_property": ["Our DFT code, r²SCAN single point (16 atoms, 54 k-points): 8 s on 4 vCPUs (AMD EPYC).", "Our DFT code, HSE06 single point with band energies (16 atoms, 54 k-points, bands at 2 k-points): 37 s on 16 vCPUs (AMD EPYC).", "Our DFT code, r²SCAN single point with band energies (16 atoms, 5×5×5 k-mesh, bands at 4 k-points): 8 s on 4 vCPUs (AMD EPYC).", "Our DFT code, r²SCAN DFPT permittivity and Born charges with their ground state (16 atoms, 32 k-points): 2.0 min on 4 vCPUs (AMD EPYC).", "Our DFT code, r²SCAN DFPT Γ-point phonons with their ground state (16 atoms, 32 k-points): 2.8 min on 16 vCPUs (AMD EPYC).", "pydefect, finite-size charge corrections, 11 runs: 1 to 3 s each on 4 vCPUs (AMD EPYC), summing to 23 s.", "Its runs, timed or not, include those on the perfect crystal, and the semilocal search for the defect's structures."]}}